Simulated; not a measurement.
{"formula": "W3Te4Se2", "space_group": "P3m1", "property": "band gap", "method": {"name": "HSE06, without phonons or spin–orbit coupling, but for the values that name the coupling", "program": "dft"}, "notes": ["The change that spin–orbit coupling makes to the gap is from HSE06 made self-consistent with it.", "The gap with the coupling is the one to compare with measurement.", "In our tests on 16 gaps under 4 eV, HSE06 with the coupling was 0.2 eV narrower than measured on average, and it can be 1 eV narrower in an ionic crystal.", "The remaining notes are on the crystal's structure and ground state.", "The ground state's two gaps alone don't show whether spin–orbit coupling has inverted the bands."], "values": {"band_gap_eV": 0.68, "gap_type": "direct", "valence_top_at": "H", "conduction_bottom_at": "H", "least_direct_gap_eV": 0.68, "band_gap_with_spin_orbit_eV": 0.39, "least_direct_gap_with_spin_orbit_eV": 0.39}, "structure": {"cell": {"a": 3.451, "c": 21.485}, "sites": [["W", "1a", 0, 0, 0], ["W", "1a", 0, 0, 0.348], ["W", "1b", "1/3", "2/3", 0.6652], ["Te", "1a", 0, 0, 0.5798], ["Te", "1a", 0, 0, 0.7506], ["Te", "1b", "1/3", "2/3", 0.0853], ["Te", "1b", "1/3", "2/3", 0.9146], ["Se", "1b", "1/3", "2/3", 0.2729], ["Se", "1b", "1/3", "2/3", 0.4232]], "relaxed_in": "r²SCAN+rVV10", "starting_structure": "a calculated one from the Alexandria database"}, "ground_state": {"method": "r²SCAN+rVV10", "program": "dft", "energy_above_hull_meV_per_atom": 61, "band_gap_eV": 0.43, "band_gap_with_spin_orbit_eV": 0.22, "magnetic_order": "none"}, "notes_on_the_results": {"notes": ["The conduction bands are as low at K, to within 0.01 eV."], "on_the_method": {"known_error": "In our tests on 27 semiconductors to which it gave under 1 eV, HSE06 missed the measured gap by 0.2 eV on average."}}, "run_times": {"this_property": ["HSE06 single point with band energies, 2 runs (9 atoms): 41 s (49 k-points, bands at 6 k-points) and 1.9 min (144 k-points, bands at 4 k-points) on 16 vCPUs (AMD EPYC).", "HSE06 single point, 2 runs (9 atoms): 34 s (49 k-points) and 2.6 min (144 k-points) on 16 vCPUs (AMD EPYC).", "HSE06+SOC single point with band energies, 2 runs (9 atoms, 49 k-points): 3.0 min (bands at 4 k-points) and 3.1 min (bands at 2 k-points) on 32 vCPUs (AMD EPYC).", "Together these used 4.8 vCPU-hours."]}}